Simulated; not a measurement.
{"material": "YInO₃/PbTiO₃ on PbTiO₃(001)", "family": "junctions of perovskite oxides", "design": {"substrate": "PbTiO3", "face": "001", "first": "YInO3", "second": "PbTiO3"}, "junction": "YInO₃/PbTiO₃ on PbTiO₃(001)", "structure": "perovskite", "substrate": "PbTiO₃", "face": "(001)", "method": {"program": "dft", "version": "0.2.0 for most permittivities and relaxations of superlattices", "settings": "PAW at 520 eV. Each layer is relaxed in r²SCAN as a strained bulk crystal. Its band edges are those of a dielectric-dependent hybrid, which is PBE0 with its share of exact exchange set once to the inverse of the layer's electronic permittivity in r²SCAN. r²SCAN adds the shifts from a finer k-mesh and from spin–orbit coupling. The potentials at the atoms of an r²SCAN superlattice line up the two layers, whose middles are held while the interfaces relax, and the barriers are the mean of its two interfaces'."}, "check_against_measurements": {"summary": "The barrier for holes was compared with five measured junctions (Schafranek et al., 2011; Treske et al., 2015; Baniecki et al., 2017; Kim et al., 2019; Hoffmann et al., 2026), which are too few for a verdict. Two of the five are photoemission values that their authors think 0.3 and 0.4 eV too small, and two more junctions were left out since laboratories disagree. Its mean error was 0.58 eV in a value, more than the measured values' mean size of 0.34 eV, and 0.43 eV in a change between two junctions, which beats predicting no change (0.73 eV) only through one of the five. Two barriers calculated as 1.1 eV were measured as 0.16 and 0.30 eV, and one calculated as −0.54 eV as 0.15 eV. HSE06, which hadn't been chosen beforehand, did better on the same five, with 0.37 eV in a value and 0.16 eV in a change. The barrier for electrons did worse than predicting no change, with a mean error of 1.2 eV on six junctions, whose values were derived from valence offsets and gaps, or from tunnelling fits that their authors call underestimates (Kim et al., 2017 and 2019; Cho et al., 2021). Alloys and the gaps are unchecked.", "properties": {"barrier for holes": {"bar": "missed, with too few cases, an error in a change of 0.43 eV, against a bar of 0.35 and 0.73 for predicting no change, and an error in a value of 0.58 eV, against a bar of 0.17", "least_change_taken_as_resolved": "0.75 eV"}}, "failed": {"barrier for electrons": "an error in a change of 0.83 eV, against a bar of 0.13 and 0.27 for predicting no change"}}, "warnings": "An alloy is one small ordered cell, the interfaces are undoped, and the atoms don't vibrate. Whether a layer could be grown, or would relax its strain, separate or take another structure, is untested. Each bulk layer keeps a centre of inversion, so a ferroelectric is calculated unpolarised. The superlattice's free planes can polarise. In five junctions with a titanate, barring their moves in the plane changed the r²SCAN line-up by up to 0.05 eV. Relaxed in the DFT code's r²SCAN, eleven alloys' lattice constants lay from 0.1% below to 0.8% above the interpolated ones, so an alloy's strains can be out by that much. Two B cations in equal amounts are in rock-salt order, whose gap may be far from a random alloy's. The layers share an AO plane at one interface and a BO₂ plane at the other, and the barriers are the mean of the two. Those planes leave no charge even where the cations' valences differ, so any electron gas is left out.", "definitions": "The barrier for electrons is the second layer's conduction edge less the first's, and that for holes is the first's valence edge less the second's. Of the four methods, the last is the result, and the only one that the check against measurements speaks of. The substrate only sets the lattice in the plane. Strain is positive under tension, against a lattice that in an alloy is interpolated linearly between calculated ones.", "barriers_from_the_first_layer_into_the_second_eV": {"r²SCAN": {"electrons": -1.352, "holes": -0.184}, "HSE06": {"electrons": -1.109, "holes": -0.478}, "dielectric-dependent hybrid": {"electrons": -1.451, "holes": -0.94}, "that hybrid with spin–orbit coupling": {"electrons": -1.491, "holes": -0.933}}, "calculated_alignment": "straddling (type I)", "layers": [{"material": "YInO₃", "is_an_ordered_model_of_an_alloy": false, "strains_along_the_cell_vectors_in_the_plane_percent": [-1.97, -1.97], "principal_strains_in_the_plane_percent": [-1.97, -1.97], "strain_along_the_growth_percent": 3.42, "mean_bonds_A": {"In–O": 2.16}, "mean_B_O_B_angles_degrees": {"in the plane": 137.0, "across the plane": 134.5}, "electronic_permittivity_r2scan": 4.19, "share_of_exact_exchange": 0.239, "orbitals_of_the_edges_r2scan": {"valence": {"O 2p": 0.936, "In 4d": 0.06}, "conduction": {"O 2s": 0.273, "O 2p": 0.13, "In 5s": 0.337, "Y 4s": 0.011, "Y 5s": 0.248}}, "gap_eV": {"r²SCAN": 3.405, "HSE06": 4.268, "dielectric-dependent hybrid": 4.891, "that hybrid with spin–orbit coupling": 4.89}, "structure_before_relaxing_A": {"symbols": ["O", "O", "O", "O", "O", "O", "O", "O", "O", "O", "O", "O", "In", "In", "In", "In", "Y", "Y", "Y", "Y"], "cell": [[5.564, 0.0, 0.0], [0.0, 5.564, 0.0], [0.0, 0.0, 8.123561]], "positions": [[1.2519, 1.5301, -0.203091], [4.0339, 1.2519, 0.203091], [1.5301, 4.3121, -0.203091], [4.3121, 4.0339, 0.203091], [0.278197, 0.0, 2.03089], [2.503803, 2.782, 2.03089], [1.2519, 1.5301, 4.264871], [4.0339, 1.2519, 3.858689], [1.5301, 4.3121, 4.264871], [4.3121, 4.0339, 3.858689], [-0.278197, 0.0, 6.09267], [3.060197, 2.782, 6.09267], [0.0, 0.0, 0.0], [2.782, 2.782, 0.0], [0.0, 0.0, 4.06178], [2.782, 2.782, 4.06178], [2.782, 0.0, 2.03089], [0.0, 2.782, 2.03089], [2.782, 0.0, 6.09267], [0.0, 2.782, 6.09267]]}, "structure_after_relaxing_A": {"symbols": ["O", "O", "O", "O", "O", "O", "O", "O", "O", "O", "O", "O", "In", "In", "In", "In", "Y", "Y", "Y", "Y"], "cell": [[5.564, 0.0, 0.0], [0.0, 5.564, 0.0], [0.0, 0.0, 8.301909]], "positions": [[1.083171, 1.692533, 7.656999], [3.865171, 1.089467, 0.64491], [1.698829, 4.474533, 7.656999], [4.480829, 3.871467, 0.64491], [0.789104, 0.3674, 2.075477], [1.992896, 3.1494, 2.075477], [1.083171, 1.692533, 4.795865], [3.865171, 1.089467, 3.506045], [1.698829, 4.474533, 4.795865], [4.480829, 3.871467, 3.506045], [4.774896, -0.3674, 6.226432], [3.571104, 2.4146, 6.226432], [0.0, -0.0, -0.0], [2.782, 2.782, -0.0], [0.0, -0.0, 4.150955], [2.782, 2.782, 4.150955], [2.91159, -0.325507, 2.075477], [-0.12959, 2.456493, 2.075477], [2.65241, 0.325507, 6.226432], [0.12959, 3.107507, 6.226432]]}}, {"material": "PbTiO₃", "is_an_ordered_model_of_an_alloy": false, "strains_along_the_cell_vectors_in_the_plane_percent": [0.0, 0.0], "principal_strains_in_the_plane_percent": [-0.0, -0.0], "strain_along_the_growth_percent": -0.04, "mean_bonds_A": {"Ti–O": 1.969}, "mean_B_O_B_angles_degrees": {"in the plane": 175.1, "across the plane": 173.2}, "electronic_permittivity_r2scan": 7.59, "share_of_exact_exchange": 0.132, "orbitals_of_the_edges_r2scan": {"valence": {"O 2p": 0.735, "Pb 6s": 0.264}, "conduction": {"Ti 3d": 0.999}}, "gap_eV": {"r²SCAN": 1.869, "HSE06": 2.681, "dielectric-dependent hybrid": 2.5, "that hybrid with spin–orbit coupling": 2.467}, "structure_before_relaxing_A": {"symbols": ["O", "O", "O", "O", "O", "O", "O", "O", "O", "O", "O", "O", "Ti", "Ti", "Ti", "Ti", "Pb", "Pb", "Pb", "Pb"], "cell": [[5.564, 0.0, 0.0], [0.0, 5.564, 0.0], [0.0, 0.0, 7.869]], "positions": [[1.2519, 1.5301, -0.196717], [4.0339, 1.2519, 0.196717], [1.5301, 4.3121, -0.196717], [4.3121, 4.0339, 0.196717], [0.278211, 0.0, 1.96725], [2.503789, 2.782, 1.96725], [1.2519, 1.5301, 4.131217], [4.0339, 1.2519, 3.737783], [1.5301, 4.3121, 4.131217], [4.3121, 4.0339, 3.737783], [-0.278211, 0.0, 5.90175], [3.060211, 2.782, 5.90175], [0.0, 0.0, 0.0], [2.782, 2.782, 0.0], [0.0, 0.0, 3.9345], [2.782, 2.782, 3.9345], [2.782, 0.0, 1.96725], [0.0, 2.782, 1.96725], [2.782, 0.0, 5.90175], [0.0, 2.782, 5.90175]]}, "structure_after_relaxing_A": {"symbols": ["O", "O", "O", "O", "O", "O", "O", "O", "O", "O", "O", "O", "Ti", "Ti", "Ti", "Ti", "Pb", "Pb", "Pb", "Pb"], "cell": [[5.564, 0.0, 0.0], [0.0, 5.564, 0.0], [0.0, 0.0, 7.865504]], "positions": [[1.386644, 1.395378, 7.780727], [4.168644, 1.386622, 0.084777], [1.395356, 4.177378, 7.780727], [4.177356, 4.168622, 0.084777], [0.11745, 0.000307, 1.966376], [2.66455, 2.782307, 1.966376], [1.386644, 1.395378, 4.017528], [4.168644, 1.386622, 3.847975], [1.395356, 4.177378, 4.017528], [4.177356, 4.168622, 3.847975], [5.44655, -0.000307, 5.899128], [2.89945, 2.781693, 5.899128], [-0.0, 0.0, 0.0], [2.782, 2.782, 0.0], [-0.0, 0.0, 3.932752], [2.782, 2.782, 3.932752], [2.786169, -0.000458, 1.966376], [-0.004169, 2.781542, 1.966376], [2.777831, 0.000458, 5.899128], [0.004169, 2.782458, 5.899128]]}}], "superlattice": {"thicknesses_A": {"PbTiO₃": 21.6, "YInO₃": 27.0}, "atoms_held": [1, 3, 6, 8, 11, 14, 17, 20, 23, 26, 29, 31, 34, 36, 39, 42, 45, 48, 51, 53, 56, 59, 63, 66, 70, 73, 76, 79, 82, 85, 89, 92, 95, 98, 102, 105, 108, 111, 115, 118], "structure_before_relaxing_A": {"symbols": ["O", "O", "O", "O", "O", "O", "O", "O", "O", "O", "O", "O", "O", "O", "O", "O", "O", "O", "O", "O", "O", "O", "O", "O", "O", "O", "O", "O", "O", "O", "O", "O", "O", "Ti", "Ti", "Ti", "Ti", "Ti", "Ti", "Ti", "Ti", "Ti", "Ti", "Ti", "Pb", "Pb", "Pb", "Pb", "Pb", "Pb", "Pb", "Pb", "Pb", "Pb", "Pb", "O", "O", "O", "O", "O", "O", "O", "O", "O", "O", "O", "O", "O", "O", "O", "O", "O", "O", "O", "O", "O", "O", "O", "O", "O", "O", "O", "O", "O", "O", "O", "O", "O", "O", "O", "O", "O", "O", "O", "In", "In", "In", "In", "In", "In", "In", "In", "In", "In", "In", "In", "In", "Y", "Y", "Y", "Y", "Y", "Y", "Y", "Y", "Y", "Y", "Y", "Y", "Y"], "cell": [[5.564, 0.0, 0.0], [0.0, 5.564, 0.0], [0.0, 0.0, 48.61134]], "positions": [[1.386644, 1.395378, 48.526563], [1.386644, 1.395378, 7.780727], [1.386644, 1.395378, 15.646231], [4.168644, 1.386622, 7.950281], [4.168644, 1.386622, 15.815785], [1.395356, 4.177378, 48.526563], [1.395356, 4.177378, 7.780727], [1.395356, 4.177378, 15.646231], [4.177356, 4.168622, 7.950281], [4.177356, 4.168622, 15.815785], [0.11745, 0.000307, 1.966376], [0.11745, 0.000307, 9.83188], [0.11745, 0.000307, 17.697384], [2.66455, 2.782307, 1.966376], [2.66455, 2.782307, 9.83188], [2.66455, 2.782307, 17.697384], [1.386644, 1.395378, 4.017528], [1.386644, 1.395378, 11.883032], [1.386644, 1.395378, 19.748536], [4.168644, 1.386622, 3.847975], [4.168644, 1.386622, 11.713479], [4.168644, 1.386622, 19.578983], [1.395356, 4.177378, 4.017528], [1.395356, 4.177378, 11.883032], [1.395356, 4.177378, 19.748536], [4.177356, 4.168622, 3.847975], [4.177356, 4.168622, 11.713479], [4.177356, 4.168622, 19.578983], [5.44655, 5.563693, 5.899128], [5.44655, 5.563693, 13.764632], [2.89945, 2.781693, 5.899128], [2.89945, 2.781693, 13.764632], [2.89945, 2.781693, 21.630136], [0.0, 0.0, 0.0], [0.0, 0.0, 7.865504], [0.0, 0.0, 15.731008], [2.782, 2.782, 7.865504], [2.782, 2.782, 15.731008], [0.0, 0.0, 3.932752], [0.0, 0.0, 11.798256], [0.0, 0.0, 19.66376], [2.782, 2.782, 3.932752], [2.782, 2.782, 11.798256], [2.782, 2.782, 19.66376], [2.786169, 5.563542, 1.966376], [2.786169, 5.563542, 9.83188], [2.786169, 5.563542, 17.697384], [5.559831, 2.781542, 1.966376], [5.559831, 2.781542, 9.83188], [5.559831, 2.781542, 17.697384], [2.777831, 0.000458, 5.899128], [2.777831, 0.000458, 13.764632], [0.004169, 2.782458, 5.899128], [0.004169, 2.782458, 13.764632], [0.004169, 2.782458, 21.630136], [1.083171, 1.692533, 23.060703], [1.083171, 1.692533, 31.362612], [1.083171, 1.692533, 39.664521], [3.865171, 1.089467, 24.350523], [3.865171, 1.089467, 32.652432], [3.865171, 1.089467, 40.954341], [3.865171, 1.089467, 0.64491], [1.698829, 4.474533, 23.060703], [1.698829, 4.474533, 31.362612], [1.698829, 4.474533, 39.664521], [4.480829, 3.871467, 24.350523], [4.480829, 3.871467, 32.652432], [4.480829, 3.871467, 40.954341], [4.480829, 3.871467, 0.64491], [0.789104, 0.3674, 25.78109], [0.789104, 0.3674, 34.082999], [0.789104, 0.3674, 42.384908], [1.992896, 3.1494, 25.78109], [1.992896, 3.1494, 34.082999], [1.992896, 3.1494, 42.384908], [1.083171, 1.692533, 28.501478], [1.083171, 1.692533, 36.803387], [1.083171, 1.692533, 45.105296], [3.865171, 1.089467, 27.211658], [3.865171, 1.089467, 35.513567], [3.865171, 1.089467, 43.815476], [1.698829, 4.474533, 28.501478], [1.698829, 4.474533, 36.803387], [1.698829, 4.474533, 45.105296], [4.480829, 3.871467, 27.211658], [4.480829, 3.871467, 35.513567], [4.480829, 3.871467, 43.815476], [4.774896, 5.1966, 21.630136], [4.774896, 5.1966, 29.932045], [4.774896, 5.1966, 38.233954], [4.774896, 5.1966, 46.535863], [3.571104, 2.4146, 29.932045], [3.571104, 2.4146, 38.233954], [3.571104, 2.4146, 46.535863], [0.0, 0.0, 23.705613], [0.0, 0.0, 32.007522], [0.0, 0.0, 40.309431], [2.782, 2.782, 23.705613], [2.782, 2.782, 32.007522], [2.782, 2.782, 40.309431], [2.782, 2.782, -0.0], [0.0, 0.0, 27.856568], [0.0, 0.0, 36.158477], [0.0, 0.0, 44.460386], [2.782, 2.782, 27.856568], [2.782, 2.782, 36.158477], [2.782, 2.782, 44.460386], [2.91159, 5.238493, 25.78109], [2.91159, 5.238493, 34.082999], [2.91159, 5.238493, 42.384908], [5.43441, 2.456493, 25.78109], [5.43441, 2.456493, 34.082999], [5.43441, 2.456493, 42.384908], [2.65241, 0.325507, 21.630136], [2.65241, 0.325507, 29.932045], [2.65241, 0.325507, 38.233954], [2.65241, 0.325507, 46.535863], [0.12959, 3.107507, 29.932045], [0.12959, 3.107507, 38.233954], [0.12959, 3.107507, 46.535863]]}, "structure_after_relaxing_A": {"symbols": ["O", "O", "O", "O", "O", "O", "O", "O", "O", "O", "O", "O", "O", "O", "O", "O", "O", "O", "O", "O", "O", "O", "O", "O", "O", "O", "O", "O", "O", "O", "O", "O", "O", "Ti", "Ti", "Ti", "Ti", "Ti", "Ti", "Ti", "Ti", "Ti", "Ti", "Ti", "Pb", "Pb", "Pb", "Pb", "Pb", "Pb", "Pb", "Pb", "Pb", "Pb", "Pb", "O", "O", "O", "O", "O", "O", "O", "O", "O", "O", "O", "O", "O", "O", "O", "O", "O", "O", "O", "O", "O", "O", "O", "O", "O", "O", "O", "O", "O", "O", "O", "O", "O", "O", "O", "O", "O", "O", "O", "In", "In", "In", "In", "In", "In", "In", "In", "In", "In", "In", "In", "In", "Y", "Y", "Y", "Y", "Y", "Y", "Y", "Y", "Y", "Y", "Y", "Y", "Y"], "cell": [[5.564, 0.0, 0.0], [0.0, 5.564, 0.0], [0.0, 0.0, 48.61134]], "positions": [[1.067056, 1.533485, 48.026967], [1.386644, 1.395378, 7.780727], [1.418568, 1.314086, 15.627994], [4.168644, 1.386622, 7.950281], [4.178021, 1.354603, 15.83446], [1.568035, 4.466815, 47.992504], [1.395356, 4.177378, 7.780727], [1.355776, 4.093024, 15.619187], [4.177356, 4.168622, 7.950281], [4.164543, 4.128814, 15.830481], [0.190882, -0.047943, 1.891516], [0.11745, 0.000307, 9.83188], [0.186018, -0.091122, 17.706268], [2.589914, 2.625974, 2.00146], [2.66455, 2.782307, 9.83188], [2.583184, 2.720604, 17.713929], [1.398675, 1.298608, 4.060196], [1.386644, 1.395378, 11.883032], [1.257585, 1.454294, 19.945874], [4.147313, 1.285582, 3.843597], [4.168644, 1.386622, 11.713479], [3.997093, 1.198061, 19.460981], [1.375008, 4.095644, 4.029255], [1.395356, 4.177378, 11.883032], [1.634577, 4.364414, 20.023802], [4.197752, 4.076275, 3.822045], [4.177356, 4.168622, 11.713479], [4.337062, 4.010947, 19.478076], [5.433984, 5.479051, 5.895015], [5.44655, 5.563693, 13.764632], [2.908254, 2.710361, 5.901083], [2.89945, 2.781693, 13.764632], [3.206547, 2.566929, 21.518636], [-0.116085, 0.029363, -0.151402], [0.0, 0.0, 7.865504], [-0.010019, 0.089126, 15.745715], [2.782, 2.782, 7.865504], [2.764854, 2.871067, 15.735353], [0.004206, 0.094174, 3.908249], [0.0, 0.0, 11.798256], [-0.106705, 0.131608, 19.736242], [2.772899, 2.879224, 3.930013], [2.782, 2.782, 11.798256], [2.843327, 2.952252, 19.706826], [2.743593, 5.729359, 2.027739], [2.786169, 5.563542, 9.83188], [2.718572, 5.747616, 17.652655], [5.569727, 2.927818, 2.020029], [5.559831, 2.781542, 9.83188], [5.556461, 2.962141, 17.634037], [2.78523, 0.14567, 5.916806], [2.777831, 0.000458, 13.764632], [-0.006531, 2.933733, 5.915353], [0.004169, 2.782458, 13.764632], [0.093626, 2.931111, 21.649757], [1.299147, 1.564206, 23.073172], [1.083171, 1.692533, 31.362612], [1.088363, 1.695159, 39.657376], [4.053472, 1.151356, 24.340377], [3.865171, 1.089467, 32.652432], [3.874152, 1.106322, 40.946414], [3.851933, 0.936937, 0.051124], [1.992815, 4.603193, 23.217095], [1.698829, 4.474533, 31.362612], [1.694207, 4.475546, 39.656993], [4.585519, 3.871246, 24.345015], [4.480829, 3.871467, 32.652432], [4.472866, 3.890311, 40.953382], [4.672719, 3.826119, 0.059646], [0.867013, 0.370095, 25.824525], [0.789104, 0.3674, 34.082999], [0.812369, 0.39227, 42.374018], [2.040638, 3.158272, 25.787262], [1.992896, 3.1494, 34.082999], [1.981303, 3.170528, 42.374794], [1.092861, 1.702822, 28.493051], [1.083171, 1.692533, 36.803387], [1.093952, 1.69307, 45.148241], [3.895941, 1.104247, 27.186456], [3.865171, 1.089467, 35.513567], [3.896928, 1.120266, 43.786451], [1.69093, 4.455295, 28.541283], [1.698829, 4.474533, 36.803387], [1.705776, 4.483958, 45.130382], [4.486062, 3.896004, 27.193949], [4.480829, 3.871467, 35.513567], [4.47589, 3.9048, 43.808752], [4.989832, 5.566293, 21.588143], [4.775165, 5.199027, 29.933896], [4.774896, 5.1966, 38.233954], [4.881068, 5.296696, 46.53585], [3.580098, 2.414457, 29.929563], [3.571104, 2.4146, 38.233954], [3.510902, 2.481184, 46.443987], [0.155767, -0.04928, 23.756683], [0.0, 0.0, 32.007522], [0.006248, 0.008972, 40.305914], [2.835984, 2.777049, 23.762105], [2.782, 2.782, 32.007522], [2.779359, 2.790548, 40.304193], [2.824087, 2.85492, -0.125803], [0.02042, -0.000325, 27.865285], [0.0, 0.0, 36.158477], [0.038713, 0.016524, 44.433132], [2.803519, 2.793404, 27.858415], [2.782, 2.782, 36.158477], [2.754214, 2.790962, 44.423931], [2.98677, 5.256747, 25.703184], [2.91159, 5.238493, 34.082999], [2.935276, 5.253884, 42.381689], [5.47752, 2.446073, 25.825166], [5.43441, 2.456493, 34.082999], [5.417268, 2.472398, 42.381556], [2.696418, 0.326058, 21.550995], [2.656621, 0.325862, 29.935754], [2.65241, 0.325507, 38.233954], [2.663203, 0.339894, 46.579623], [0.14306, 3.112062, 29.935734], [0.12959, 3.107507, 38.233954], [0.098682, 3.118094, 46.578967]]}}, "run_times": ["r²SCAN relaxation of a strained layer in the DFT code, 4 runs (20 atoms): 33 to 108 s each on 16 vCPUs (AMD EPYC, Intel Xeon).", "r²SCAN bands and permittivity of a strained layer in the DFT code, 2 runs (20 atoms): 69 to 102 s each on 16 vCPUs (AMD EPYC, Intel Xeon).", "r²SCAN, HSE06, dielectric-dependent hybrid and spin–orbit levels of a strained layer in the DFT code, 2 runs (20 atoms): 115 to 130 s each on 16 vCPUs (AMD EPYC).", "r²SCAN relaxation of the superlattice (120 atoms): 424 s on 16 vCPUs (Intel Xeon)."]}